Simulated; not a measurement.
{"formula": "Cu2ZnSiTe2S2", "space_group": "Fmm2", "property": "shifts of the vibrations at Γ with pressure", "method": {"name": "harmonic modes at Γ, from force constants by perturbation theory in r²SCAN, in cells with 2% less and more volume, with the shape and atoms relaxed", "program": "The DFT code, with our own scripts for the modes and their slopes", "known_error": "In our tests on 14 insulators without moments, half of 62 measured slopes, all under 10 cm⁻¹ per GPa, were met within 0.4, and nine in ten within 1.1."}, "notes": ["A Grüneisen parameter is −d ln ν/d ln V, and a slope is that times the frequency over the bulk modulus, both at zero pressure and 0 K.", "In our tests, two codes' Grüneisen parameters differed by up to 0.15 for lines above 170 cm⁻¹, and mostly by up to 0.4 for those from 90 to 150, and none under 90 was compared. For a line near 90 cm⁻¹ that pressure softens fast, they were −5.9 and −4.4.", "Polar modes are taken at their transverse frequencies.", "The values leave out spin–orbit coupling.", "The remaining notes are on the crystal's structure and ground state.", "r²SCAN puts Cu's and Ag's filled d levels too high, so such a compound's gap is typically 0.6 to 1.1 eV too narrow, and can close."], "values": {"highest_mode_slope_cm-1_per_GPa": 6.6, "highest_mode_gruneisen_parameter": 1.05, "least_gruneisen_parameter_of_modes_from_50_cm-1": -1.1, "modes": [{"frequency_cm-1": 60, "symmetry": "B1", "allowed_in": "Raman and infrared", "gruneisen_parameter": 0.5, "slope_cm-1_per_GPa": 0.4, "kinetic_energy_and_motion": "Zn 59%"}, {"frequency_cm-1": 64, "symmetry": "B2", "allowed_in": "Raman and infrared", "gruneisen_parameter": -1.1, "slope_cm-1_per_GPa": -1.1, "kinetic_energy_and_motion": "Cu 44%, Te 32%, Zn 16%"}, {"frequency_cm-1": 76, "symmetry": "A2", "allowed_in": "Raman", "gruneisen_parameter": 0.9, "slope_cm-1_per_GPa": 1.0, "kinetic_energy_and_motion": "Cu 69%, Te 29%"}, {"frequency_cm-1": 94, "symmetry": "A1", "allowed_in": "Raman and infrared", "gruneisen_parameter": 0.5, "slope_cm-1_per_GPa": 0.7, "kinetic_energy_and_motion": "Te 47%, Zn 41%"}, {"frequency_cm-1": 95, "symmetry": "B2", "allowed_in": "Raman and infrared", "gruneisen_parameter": 0.3, "slope_cm-1_per_GPa": 0.4, "kinetic_energy_and_motion": "Cu 49%, Te 44%"}, {"frequency_cm-1": 111, "symmetry": "B1", "allowed_in": "Raman and infrared", "gruneisen_parameter": 1.7, "slope_cm-1_per_GPa": 2.9, "kinetic_energy_and_motion": "Cu 77%"}, {"frequency_cm-1": 148, "symmetry": "A1", "allowed_in": "Raman and infrared", "gruneisen_parameter": 2.4, "slope_cm-1_per_GPa": 5.4, "kinetic_energy_and_motion": "Cu 71%, Te 25%"}, {"frequency_cm-1": 153, "symmetry": "B2", "allowed_in": "Raman and infrared", "gruneisen_parameter": 1.9, "slope_cm-1_per_GPa": 4.5, "kinetic_energy_and_motion": "Cu 61%, Te 28%"}, {"frequency_cm-1": 155, "symmetry": "B1", "allowed_in": "Raman and infrared", "gruneisen_parameter": 2.9, "slope_cm-1_per_GPa": 6.9, "kinetic_energy_and_motion": "Cu 48%, S 19%, Zn 17%"}, {"frequency_cm-1": 168, "symmetry": "A2", "allowed_in": "Raman", "gruneisen_parameter": 1.8, "slope_cm-1_per_GPa": 4.4, "kinetic_energy_and_motion": "Te 70%, Cu 26%"}, {"frequency_cm-1": 173, "symmetry": "B1", "allowed_in": "Raman and infrared", "gruneisen_parameter": 2.28, "slope_cm-1_per_GPa": 5.9, "kinetic_energy_and_motion": "Te 31%, Cu 27%, S 24%"}, {"frequency_cm-1": 180, "symmetry": "A1", "allowed_in": "Raman and infrared", "gruneisen_parameter": 1.27, "slope_cm-1_per_GPa": 3.4, "kinetic_energy_and_motion": "Te 58%, Zn 38%"}, {"frequency_cm-1": 189, "symmetry": "B2", "allowed_in": "Raman and infrared", "gruneisen_parameter": 1.23, "slope_cm-1_per_GPa": 3.5, "kinetic_energy_and_motion": "Zn 62%, Te 36%"}, {"frequency_cm-1": 247, "symmetry": "A1", "allowed_in": "Raman and infrared", "gruneisen_parameter": 1.55, "slope_cm-1_per_GPa": 5.8, "kinetic_energy_and_motion": "S 69%, Te 18%"}, {"frequency_cm-1": 248, "symmetry": "B1", "allowed_in": "Raman and infrared", "gruneisen_parameter": 1.77, "slope_cm-1_per_GPa": 6.6, "kinetic_energy_and_motion": "S 82%"}, {"frequency_cm-1": 263, "symmetry": "B2", "allowed_in": "Raman and infrared", "gruneisen_parameter": 2.66, "slope_cm-1_per_GPa": 10.5, "kinetic_energy_and_motion": "S 77%, Cu 20%; stretches Cu–S"}, {"frequency_cm-1": 281, "symmetry": "A1", "allowed_in": "Raman and infrared", "gruneisen_parameter": 1.26, "slope_cm-1_per_GPa": 5.3, "kinetic_energy_and_motion": "S 82%"}, {"frequency_cm-1": 289, "symmetry": "A2", "allowed_in": "Raman", "gruneisen_parameter": 1.91, "slope_cm-1_per_GPa": 8.3, "kinetic_energy_and_motion": "S 94%; stretches Cu–S"}, {"frequency_cm-1": 363, "symmetry": "B2", "allowed_in": "Raman and infrared", "gruneisen_parameter": 1.04, "slope_cm-1_per_GPa": 5.7, "kinetic_energy_and_motion": "Si 89%"}, {"frequency_cm-1": 416, "symmetry": "B1", "allowed_in": "Raman and infrared", "gruneisen_parameter": 1.08, "slope_cm-1_per_GPa": 6.8, "kinetic_energy_and_motion": "Si 60%, S 40%; stretches Si–S"}, {"frequency_cm-1": 420, "symmetry": "A1", "allowed_in": "Raman and infrared", "gruneisen_parameter": 1.05, "slope_cm-1_per_GPa": 6.6, "kinetic_energy_and_motion": "Si 67%, S 30%; stretches Si–S"}], "bulk_modulus_GPa": 67, "percent_change_of_axes_for_1_percent_of_volume": {"a": 0.38, "b": 0.3, "c": 0.32}}, "structure": {"cell": {"a": 7.853, "b": 8.047, "c": 11.154}, "sites": [["Cu", "8b", 0.25, 0.25, 0], ["Zn", "4a", 0, 0, 0.2111], ["Si", "4a", 0, 0, 0.7118], ["Te", "8c", 0, 0.2424, 0.852], ["S", "8d", 0.2293, 0, 0.5991]], "relaxed_in": "r²SCAN", "starting_structure": "a calculated one from the Open Quantum Materials Database"}, "ground_state": {"method": "r²SCAN", "program": "dft", "energy_above_hull_meV_per_atom": 81, "magnetic_order": "none"}, "notes_on_the_results": {"notes": ["A separate calculation of its harmonic spectrum, by frozen waves, found no imaginary mode at its own wavevectors."]}, "run_times": {"this_property": ["r²SCAN relaxation in a fixed cell, 8 runs (8 atoms, 245 k-points): from 11 s (3 steps) to 16 s (4 steps) on 16 vCPUs (AMD EPYC), summing to 1.7 min.", "r²SCAN DFPT Γ-point phonons with their ground state, 4 runs (8 atoms): from 34 s (245 k-points) to 4.0 min (864 k-points) on 16 vCPUs (Intel Xeon), summing to 8.8 min.", "Together these used 2.8 vCPU-hours."]}}